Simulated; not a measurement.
{"film": "amorphous In–Ga–Zn oxide (In:Ga:Zn = 2:3:1)", "defect": "one H in an oxygen vacancy", "method": "Plane-wave PAW DFT in our DFT code, at the one k-point (¼, ¼, ¼) and at the film's own fixed lattice. r²SCAN found the structures, with the middle of a smooth cutoff at 330 eV in the searches and then at 540 eV. HSE06, DD-PBE0 and HISS are single points at those structures, at 510 eV. DD-PBE0 has 1/ε∞ = 0.282 of exact exchange, by the film's calculated ε∞, and HISS is a double range-separated hybrid. An even number of electrons was relaxed without spin, and then tested for a lower magnetic state in r²SCAN, but in the hybrids only at saddles with a narrow gap. \"HSE06, relaxed\" is no single point, but has each structure converged again in HSE06. At each charge DFT relaxed starting structures about the site, and for a full shell that stayed there a learned potential proposed more. The lowest form at the site was taken, which needn't be the lowest in the cell. Where hops were searched, it then settled, step by step, into any lower minimum that it reaches with its electrons kept, either over less than 0.2 eV or, if that minimum is no hop away, by a way no higher than its lowest hop. Values are for the settled form unless they say otherwise. Only forms with the H on metal were searched, and a hydroxyl beside trapped electrons may lie lower. Further electrons count as the defect's if a metal within 4.2 Å of the H has a good share of them, so their trap may be a new bond beside it. Some starts at −1 moved metals or an O by 1 to 3 Å to make room for one, and how fast such a form arises is unknown. The learned potential followed up only the first round of those starts, and only where that gave a new or lower form. A formation energy has the Fermi level at the conduction edge, counts O from ½O₂ and H from ½H₂ at rest, and has Kumagai and Oba's correction for a charge's images. A level (q/q′) is the Fermi level at which those charges tie. Levels are counted from the same method's conduction edge in the perfect cell, with its atoms at rest, so a negative one is in the gap and a positive one in the band. A hop moves an O or H by over 1.5 Å to another site, or changes what an H is bonded to. It keeps any trapped electrons at every minimum and saddle on its way, and in r²SCAN has a barrier back of at least 0.15 eV. Its barrier is r²SCAN's highest saddle over the start, with no zero-point energy or correction for images. Where it has several, those within 0.1 eV of that one were tested too, and some lower ones, as where its prefactor is large. Its rate adds the waiting time over any of them that lengthens the wait by a quarter or more in some method. An untested one may still be the slowest. A rate is along that one way, and counts no time in any minimum but the start. A hop's end may fall further. A single hop may be undone, so these aren't the activation energies of diffusion. Rates are from harmonic transition-state theory with quantum modes and no thermal expansion, times Skodje and Truhlar's tunnelling factor for a parabolic barrier. A prefactor is one saddle's rate divided by exp(−barrier/kT), so it includes the zero-point energy, which the barrier leaves out. Every method's rate has r²SCAN's prefactor, in which any other mode within 15 cm⁻¹ of zero counts as 15. A site that has no such form, as one that traps nothing, has no value. A hop is a site's lowest of its sort in r²SCAN, even where the defect would sooner ionise. A site has no value where none of that sort was converged, and may have none where its search suggests a lower one, so those that have one needn't be typical. Nor has it one in a method in which the hop is shallow, with a filled level at its start or a counted saddle over the conduction edge or within 0.3 eV of it. Two sites of a cell that give the same values, as where they lead to one form, count once. Each quantity is over the sites that have it in all the methods shown, and a method that lacks over a fifth of its sites isn't shown. Sites are grouped by the metals about the vacant site, the hydroxyl's O or the hydride, and for a level about the O that was taken out.", "film's_making": "The film is modelled by 8 cubic, periodic and stoichiometric cells of 174 atoms, with no surface and no hydrogen of their own. A learned potential cooled each from a melt, at 10 K/ps from 1,900 to 700 K, at no pressure. r²SCAN relaxed the cells to zero pressure, though a cube keeps a shear stress of about 1 GPa, and aged them: it put a vacancy (neutral, and +2) or a proton at each O, or a hydride beside each metal atom, relaxed, undid that and relaxed again, and kept any form that was over 0.04 eV lower with no O–O or metal–metal bond. A wider search can still find lower ones. A sputtered or ALD film isn't made so, and its structure may differ.", "known_errors": {"levels": "At 34 sites r²SCAN's search was repeated with twice the effort and another seed. Of their 60 forms, 49 kept their energy within 0.05 eV. Seven came out lower, by up to 0.4 eV (about 30% of r²SCAN's gap), and four higher, by up to 0.75. Forms in five compositions were relaxed again in cells eight times as large, in r²SCAN at the lower cutoff and with no new search. Some bare vacancies then gave their electrons to the band, and fell by 0.4 to 1.5 eV (30% of r²SCAN's gap or more), so the small cell can hold forms that a film wouldn't. They were all three neutral ones whose filled level lay within 0.3 eV of the conduction edge, three of 13 from there to 0.7, and seven of nine at +1 within 0.6, but none of 13 deeper forms. With electrons kept at the defect, 39 levels moved by 0.05 eV (root mean square; 4% of that gap), and 81 formation energies by 0.06, but 20 others, in which more than five atoms move over 0.5 Å, by 0.18 (15%). At the same structures, 16 r²SCAN levels differed in VASP by 0.04 eV, and 40 formation energies by 0.07 (root mean squares; 3 and 5% of the gap). From each method's conduction edge, 29 levels lay on average 0.57 eV higher in r²SCAN than in the RPA with G₀W₀'s edge, and 0.40 higher in HSE06 (19 and 14% of G₀W₀'s gap). DD-PBE0's and HISS's differed from the RPA's by 2 and 5% of it (root mean squares), though their gaps are 17% wider. Those tests were made before starts that rearrange the film were added at −1. With about twice the starts, that form's energy then stayed within 0.05 eV at 11 of 16 sites, fell at two, by up to 0.7 eV (about half of r²SCAN's gap), and rose at three, by up to 0.5. In cells eight times as large, 20 forms with two electrons trapped beside one H were relaxed again too. Five of the nine whose filled level lay over r²SCAN's conduction edge or within 0.3 eV of it gave them to the band, but none of 11 deeper ones. With their electrons kept, their levels moved by 0.05 eV (root mean square; 3% of r²SCAN's gap). ", "hops": "At 34 sites r²SCAN's search was repeated with twice the effort and another seed. Of their 50 lowest barriers, 37 stayed within 0.05 eV. The rest moved by a median of 24%, and three several-fold, mostly as the defect began in another form. At the full cutoff and with opposite finite differences, 12 hops' r²SCAN prefactors moved by 0.08 of a decade (root mean square; 20%), but the harmonic approximation itself wasn't tested. Converged again in cells eight times as large, in r²SCAN at the lower cutoff, 61 barriers moved by 0.10 eV (root mean square; 12% of their mean), and most where the defect rearranges the film widely. Nine more had saddles whose filled level lay over r²SCAN's conduction edge or within 0.3 eV of it, and at least four of those ionised. Even with their electrons kept at the defect, the nine fell by 25% on average (17% in HSE06 at those structures), and two by over 75%. At the same structures, 31 r²SCAN barriers differed in VASP by 0.05 eV (root mean square; 6%). Against the RPA at the same structures, 36 barriers of defects with H were on average 12% lower in r²SCAN, and 7 to 8% in HSE06 and DD-PBE0, while HISS's scattered by 12%. For 24 of bare vacancies, the root mean square difference was 5% in HSE06 and DD-PBE0, 10% in r²SCAN and 14% in HISS."}, "lab_check": {"levels": "We found no measured thermodynamic level or formation energy of this defect in an amorphous film, so those and their trends with composition are unchecked. In crystalline ZnO, r²SCAN makes H on an O site a shallow donor, as is observed. Five of hydrogen's harmonic wavenumbers in crystalline ZnO and In₂O₃ were 5.3% from measured ones in r²SCAN (root mean square, with the stretches' anharmonicity taken out), which just misses our bar of 5%. This defect's two were 8% low and 5% high. HSE06's gap of amorphous InGaZnO₄ is 21% under measured ones, and DD-PBE0's and HISS's are 8 to 9% over.", "hops": "We found no measured barrier or rate that is known to be this defect's, so these values are unchecked. Models of films' anneals and transistors' drift that were built on like calculations have missed their tests against measurements."}, "density_g/cm³": 5.81, "sites": "24 in 8 cells, each chosen at random, apart from its cell's others", "of_which_are_in_a_lower_form_of_their_cell,_to_which_the_defect_led,_and_needn't_be_typical": 1, "the level (+1/−1) from the conduction edge, in eV": {"sites": 23, "note": "At 1 of the film's sites the form at charge −1 lies over 1 eV above another trap that its search found, and such sites raise the mean. At 7 of those 23 sites it rests on a form that is shallow in r²SCAN, with a filled level over the conduction edge or within 0.3 eV of it, and half or more of such forms ionised in a larger cell."}, "the level (+1/−1) from the conduction edge once each charge has made the most downhill of its lowest few hops, if any, in eV": {"sites": 23, "note": "At 1 of the film's sites the form at charge −1 lies over 1 eV above another trap that its search found, and such sites raise the mean. At 7 of those 23 sites it rests on a form that is shallow in r²SCAN, with a filled level over the conduction edge or within 0.3 eV of it, and half or more of such forms ionised in a larger cell."}, "the formation energy at charge +1, in eV": {"sites": 24}, "the formation energy at charge −1, in eV": {"sites": 23, "note": "At 1 of the film's sites the form at charge −1 lies over 1 eV above another trap that its search found, and such sites raise the mean. At 7 of those 23 sites it rests on a form that is shallow in r²SCAN, with a filled level over the conduction edge or within 0.3 eV of it, and half or more of such forms ionised in a larger cell."}, "the trapped electrons' Kohn–Sham level, where it's the highest filled one, at charge −1, from the conduction edge, in eV": {"sites": 22, "note": "It leaves out any site whose level is buried in the valence band in one of these methods, and so may be too shallow. At 7 of those 22 sites it rests on a form that is shallow in r²SCAN, with a filled level over the conduction edge or within 0.3 eV of it, and half or more of such forms ionised in a larger cell."}, "the energy of filling the same site's vacancy from H₂, from charge 0 to +1, for each H and with electrons at the conduction edge, in eV": {"sites": 19}, "the energy of filling the same site's vacancy from H₂, from charge +2 to +1, for each H and with electrons at the conduction edge, in eV": {"sites": 19}, "log10 of the rate per second of the lowest hop found at charge +1 (from H on metal to a hydroxyl), at 100 °C": {"sites": 23}, "log10 of the rate per second of the lowest hop found at charge +1 (from H on metal to a hydroxyl), at 250 °C": {"sites": 23}, "log10 of the rate per second of the lowest hop found at charge +1 (from H on metal to a hydroxyl), at 400 °C": {"sites": 23}, "log10 of the rate per second of the lowest hop found at charge +1 (H moves among the metals), at 100 °C": {"sites": 19}, "log10 of the rate per second of the lowest hop found at charge +1 (H moves among the metals), at 250 °C": {"sites": 19}, "log10 of the rate per second of the lowest hop found at charge +1 (H moves among the metals), at 400 °C": {"sites": 19}}